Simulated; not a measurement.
{"formula": "ZrPd8Sn2", "space_group": "C2/m", "property": "plasma frequency and Fermi velocity", "method": {"name": "r²SCAN", "program": "The DFT code and BoltzTraP2 26.3.1", "known_error": "In our tests on 28 metals, its plasma frequencies missed the measured ones by 13% in the median and were mostly too high, most of all in the magnets Fe and FeSn, at 1.7 and 2.6 times the measured."}, "notes": ["BoltzTraP2 interpolated the bands from 6994 irreducible k-points. The sums over the Fermi surface are at 300 K, without spin–orbit coupling. The plasma frequency is Drude's, unscreened. All electrons are taken to have one mean free path λ, which isn't calculated. Correlations that make electrons heavier are left out."], "structure": {"cell": {"a": 14.43, "b": 4.102, "c": 6.538, "beta": 110.81}, "sites": [["Zr", "2a", 0, 0, 0], ["Pd", "4i", 0.0963, 0, 0.4523], ["Pd", "4i", 0.1757, 0, 0.9212], ["Pd", "4i", 0.3531, 0, 0.7949], ["Pd", "4i", 0.4642, 0, 0.2652], ["Sn", "4i", 0.2915, 0, 0.3374]], "relaxed_in": "r²SCAN", "starting_structure": "a calculated one from the Alexandria database"}, "values": {"plasma_frequency_eV": 3.19, "rms_fermi_velocity_1e5_m_per_s": 3.92, "resistivity_times_mean_free_path_1e-16_ohm_m2": 20.8, "lowest_plasma_frequency_eV": 2.82, "highest_plasma_frequency_eV": 3.53, "resistivity_times_mean_free_path_along_best_axis_1e-16_ohm_m2": 16.8, "resistivity_times_mean_free_path_along_worst_axis_1e-16_ohm_m2": 27.8}, "ground_state": {"method": "r²SCAN", "program": "dft", "energy_above_hull_meV_per_atom": 68, "magnetic_order": "none"}, "notes_on_the_results": {"notes": ["The plasma frequency is 3.53 eV along b, 3.20 at 7° from the normal to the ab plane and 2.82 at 7° from a, with a root mean square of 3.19. On their own k-mesh, these sums have 0.42 states per eV and atom at the Fermi level.", "The resistivity times λ is 16.8 × 10⁻¹⁶ Ω m² along b, 20.5 normal to the ab plane and 27.8 along a, with a harmonic mean of 20.8."]}, "run_times": {"this_property": ["r²SCAN single point with band energies, 18 runs (11 atoms, 270 k-points): from 20 s (bands at 121 k-points) to 45 s (bands at 874 k-points) on 16 vCPUs (Intel Xeon), summing to 9.7 min.", "BoltzTraP2, band interpolation and Boltzmann transport, 4 runs (11 atoms, 5 bands): from 2 s (121 irreducible k-points) to 28 s (2,577 irreducible k-points) on 4 vCPUs (AMD EPYC), summing to 40 s.", "BoltzTraP2, band interpolation and Boltzmann transport (11 atoms, 5 bands, 6,994 irreducible k-points): 1.8 min on 32 vCPUs (Intel Xeon).", "Together these used 3.6 vCPU-hours."]}}